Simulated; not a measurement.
{"formula": "Sr3EuCl8", "space_group": "I4/mmm", "property": "effective masses", "method": {"name": "r²SCAN+rVV10 without spin–orbit coupling or phonons, as the bare bands' conductivity masses, averaged over each edge's carriers at 300 K", "program": "The DFT code and BoltzTraP2 26.3.1", "known_error": "We have no test on magnets or on bands as narrow as its holes', whose masses depend strongly on the functional, and whose real carriers often hop as small polarons."}, "notes": ["A carrier's mass is the harmonic mean over directions.", "The distance to the next band is the least at one k-point, among the states within 0.1 eV of the edge.", "A density-of-states mass is that of one band with both spins which would hold as many carriers.", "Spin–orbit coupling on its heavy atoms can change the masses markedly.", "The moments are held in their order, which a real crystal may have lost at 300 K. Another order, even of nearly the same energy, can halve or double a heavy mass.", "Values are capped at 50 mₑ. A heavier mass is only rough, and the interpolation's noise can make it far too light.", "r²SCAN+rVV10 puts europium's filled 4f states too high, so the holes here may be theirs where a real crystal's aren't.", "Coordinates of k are in the reciprocal axes of the conventional cell.", "The remaining notes are on the crystal's structure and ground state.", "r²SCAN can make the volume of a compound of divalent Eu 5% too small.", "r²SCAN puts europium's filled 4f states too high, so the real gap may be much wider than r²SCAN's.", "r²SCAN+rVV10 can choose the wrong magnetic order, or give one to a crystal that really has none."], "caution": "Some of these results are doubtful; see the notes after them.", "values": {"electron_mass_mₑ": 0.79, "electron_masses_by_direction_mₑ": {"in the ab plane": 0.77, "along c": 0.83}, "electron_density_of_states_mass_mₑ": 0.69, "effective_density_of_conduction_states_at_300_K_per_cm3": 1.4e+19, "conduction_bottom_at": "zone-boundary point k = (0, 0, 1)", "distance_to_the_next_conduction_band_of_its_spin_eV": 0.07, "distance_to_the_conduction_bottom_of_the_other_spin_eV": 0.2, "hole_mass_mₑ": "over 50", "hole_masses_by_direction_mₑ": {"in the ab plane": "over 50", "along c": "over 50"}, "hole_density_of_states_mass_mₑ": 18, "effective_density_of_valence_states_at_300_K_per_cm3": 1.9e+21, "valence_top_at": "Γ", "distance_to_the_next_valence_band_of_its_spin_eV": 0.04, "distance_to_the_valence_top_of_the_other_spin_eV": "over 3"}, "structure": {"cell": {"a": 6.938, "c": 13.875}, "sites": [["Sr", "2a", 0, 0, 0], ["Sr", "4d", 0, 0.5, 0.25], ["Eu", "2b", 0, 0, 0.5], ["Cl", "16m", 0.2493, 0.2493, 0.3753]], "relaxed_in": "r²SCAN+rVV10", "starting_structure": "a calculated one, made by putting other elements into a structure from the Materials Project or the Crystallography Open Database and relaxing it with the learned potential PET-OMat"}, "ground_state": {"method": "r²SCAN+rVV10", "program": "dft", "energy_above_hull_meV_per_atom": 13, "magnetic_order": "ferromagnetic", "kind_of_order_is_decided_in_this_method": false}, "notes_on_the_results": {"notes": ["The valence band comes within 0.02 eV of its top at the zone-boundary point k = (0, 0, 1) too.", "Holes, whose edge lies at Γ: 120 mₑ in the ab plane and 2900 along c, with a harmonic mean of 180. Their band comes within 0.02 eV of that edge at the zone-boundary point k = (0, 0, 1), where the gap counts as direct. Their density-of-states mass, that of one band with both spins which would hold as many carriers as all their valleys do, is 17.9 mₑ. At the edge's own wavevector, the next band of its spin lies 0.08 eV lower. Among the states within 0.1 eV of the edge, that vertical distance falls to about 0.04 eV. The other spin's edge lies about 4.07 eV lower.", "HSE06 puts the conduction bottom at Γ, so the electrons' masses may differ from these.", "The gap of these bands, 1.62 eV, is well under HSE06's, 3.89, so their edges may be other states than the real ones, or have other shapes.", "The remaining notes are on the crystal's structure and ground state.", "The magnetic order is undecided, since the lowest states are too close to rank with confidence.", "The gap depends on the order: in r²SCAN+rVV10 and on the same k-points, another state, with opposed spins and no net moment, has a gap that is 0.08 eV wider."]}, "run_times": {"this_property": ["r²SCAN+rVV10 single point with band energies, 5 runs (12 atoms, 128 k-points, spin-polarised): from 8 s (bands at 20 k-points) to 35 s (bands at 320 k-points) on 16 vCPUs, summing to 2.0 min.", "BoltzTraP2, band interpolation and Boltzmann transport (12 atoms, 13 bands, 171 irreducible k-points): 4 s on 4 vCPUs (AMD EPYC).", "Together these used 32 vCPU-minutes."]}}